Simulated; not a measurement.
{"formula": "Ba2Ti5O9", "space_group": "Pmm2", "property": "refractive index and optical absorption", "method": {"name": "r²SCAN+U by independent particles, moved to HSE06's gap, without excitons, local fields, phonons or spin–orbit coupling", "program": "dft", "known_error": "We have no test on magnets, and in our tests on 54 other crystals with direct gaps over 1.2 eV, it missed the refractive index measured below the gap by 3% on average."}, "notes": ["Those differ slightly, which adds to the error of any difference between the runs, and can by itself fail a check.", "In a magnet one shift for all transitions is crude, and those within an ion's own shell, which colour many such crystals, are missing.", "HSE06 can hold up moments and open a false gap in a compound that is really a metal, as many with one d electron or a mixed valence are.", "The onsets share the error of HSE06's gap. In our tests on seven magnetic oxides of Ti or V, HSE06's gap was 0.9 to 2.2 eV wider than the measured one.", "The remaining notes are on the crystal's structure and ground state.", "r²SCAN+U can choose the wrong magnetic order, or give one to a crystal that really has none.", "A U can give moments to a compound with one d electron that really has none, as it does the metal SrVO₃, and VO₂, whose ions really pair.", "With a U, an order of the d orbitals can distort a crystal far more than it really does."], "caution": "Some of these results are doubtful; see the notes after them.", "values": {"refractive_index_at_long_wavelengths": 3.48, "electronic_permittivity": 12.1, "refractive_index_at_589_nm": 2.06, "refractive_index_at_589_nm_by_polarisation": {"along a": 2.15, "along b": 1.55, "along c": 2.42}, "birefringence_at_long_wavelengths": 0.424, "birefringence_at_589_nm": 0.873, "abbe_number": null, "onset_of_direct_absorption_at_1_per_μm_eV": 0.65, "onset_above_band_gap_eV": 0.28, "onset_of_direct_absorption_at_10_per_μm_eV": 0.93, "direct_absorption_at_589_nm_per_μm": 23, "efficiency_of_an_ideal_solar_cell_0.5_μm_thick_by_direct_absorption_percent": 7.2}, "structure": {"cell": {"a": 4.041, "b": 12.231, "c": 4.023}, "sites": [["Ba", "2g", 0, 0.3349, 0], ["Ti", "1a", 0, 0, 0.4984], ["Ti", "1c", 0.5, 0, 0.9988], ["Ti", "1d", 0.5, 0.5, 0.4855], ["Ti", "2h", 0.5, 0.1779, 0.4997], ["O", "1a", 0, 0, 0.9997], ["O", "1b", 0, 0.5, 0.511], ["O", "1d", 0.5, 0.5, 0.0204], ["O", "2g", 0, 0.1681, 0.5046], ["O", "2h", 0.5, 0.1683, 0.0076], ["O", "2h", 0.5, 0.3379, 0.5106]], "relaxed_in": "r²SCAN+U (U = 1.4 eV on Ti)", "starting_structure": "a calculated one, made by putting other elements into a structure from the Materials Project or the Crystallography Open Database and relaxing it with the learned potential PET-OMat"}, "ground_state": {"method": "r²SCAN+U", "program": "dft", "energy_above_hull_meV_per_atom": 40, "magnetic_order": "antiferromagnetic"}, "notes_on_the_results": {"notes": ["Every transition is moved up by 0.24 eV, which makes the least direct gap 0.63 eV, as in HSE06. The band gap in HSE06 is 0.37 eV, and without phonons nothing is absorbed between the two.", "The transition across r²SCAN+U's least direct gap is weak: its Kane energy 2|p|²/m is 0.23 eV, as a mean over polarisations (0.00 along a, 0.69 along b and 0.00 along c). No transition at that point up to 3.0 eV higher has a mean Kane energy of 1 eV.", "Some polarisation reaches 1 per μm at 0.63 eV, and at 0.88 eV all of them do, a spread of 0.25 eV. By axis, it is first reached at 0.88 eV along a, 0.63 eV along b and 0.80 eV along c.", "Up to 8 eV, the mean ε₂, smoothed, has peaks of 11 at 1.1 eV, 12 at 1.6 eV and 6.9 at 5.0 eV.", "Light of 589 nm lies above the direct gap, so the index there is the real part of a complex one, which we haven't tested and which can change fast with the wavelength. The mean index rises by 0.2637 from 656 to 486 nm, for an Abbe number of 4.1, which doesn't count, since the crystal absorbs at or near those wavelengths.", "Sunlight (AM1.5G) offers 67.3 mA/cm² above the band gap of 0.37 eV, of which a film 500 nm thick on a mirror, with no reflection at its front, absorbs 60.1 by direct transitions. With only the radiative loss of a perfect absorber with that gap, a film's efficiency would be 7.2%.", "Where absorption is strong near so narrow a direct gap, a small error in that gap changes the index greatly, even at long wavelengths. So the index, the permittivity and any birefringence may be far off.", "The remaining notes are on the crystal's structure and ground state.", "The crystal's relaxation began in space group P4/mmm with 16 atoms in the primitive cell, and didn't keep that symmetry.", "The lowest calculated mixture of competing phases rests on the fitted energy of Ti, with which that metal's compounds are usually off by 0.1 eV for each of its atoms, and seldom by over 0.3. Alloys and other metal-rich compounds of Ti are left out in r²SCAN+U, and one of them might lower the mixture.", "Against the structure on which the magnetic orders were first compared, the lowest one's relaxation shifts atoms by up to 0.07 Å."]}, "run_times": {"this_property": ["HSE06 single point with band energies, 2 runs (32 atoms, 20 k-points, spin-polarised): 2.3 min (bands at 5 k-points) and 3.0 min (bands at 10 k-points) on 16 vCPUs (AMD EPYC).", "PBEsol+U single point, 2 runs (32 atoms, 6 k-points, spin-polarised): 15 s each on 4 vCPUs (AMD EPYC).", "PBEsol+U search for the lowest filling of the orbitals (32 atoms, 6 k-points, spin-polarised, light settings): 88 s on 4 vCPUs (AMD EPYC).", "HSE06 single point with band energies (32 atoms, 20 k-points, bands at 10 k-points, spin-polarised): 14 min on 16 vCPUs (AMD EPYC).", "r²SCAN+U single point with independent-particle optics, 2 runs (32 atoms, 216 k-points, spin-polarised): 2.5 min (1 k-point for the optics, 107 empty bands) and 1.8 h (159 empty bands) on 16 vCPUs (AMD EPYC).", "Together these used 35 vCPU-hours."]}}